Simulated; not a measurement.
{"formula": "CaZrO3", "space_group": "Pnma", "property": "relaxed structure and ground state", "method": {"name": "BEEF-vdW", "program": "VASP 6.6.1", "in_general": "The crystal is relaxed with density functional theory in VASP, a plane-wave PAW code, using BEEF-vdW, a nonlocal van der Waals functional that was trained on molecules, solids and surfaces, with spin. DFT starts from a learned potential's guess (PET-MAD or PET-OMat) where that lies near the starting structure, and from the starting structure too where the guess goes far. A few collinear magnetic orders are tried wherever a moment survives, and the relaxation keeps the starting symmetry unless such an order lowers it. All this is at 0 K, for perfectly ordered crystals, without zero-point energy, spin–orbit coupling or a Hubbard U. VASP gives the energies, forces and stresses, and our own optimiser moves the atoms and the cell, with the stress corrected for the finite cutoff."}, "structure": {"cell": {"a": 5.814, "b": 8.093, "c": 5.639}, "sites": [["Ca", "4c", 0.0478, 0.25, 0.4883], ["Zr", "4a", 0, 0, 0], ["O", "4c", 0.4592, 0.25, 0.6058], ["O", "8d", 0.2003, 0.5559, 0.6979]], "relaxed_in": "BEEF-vdW", "starting_structure": "a measured one from the Crystallography Open Database", "before_relaxation": {"space_group": "Pnma", "cell": {"a": 5.759, "b": 8.007, "c": 5.583}, "sites": [["Ca", "4c", 0.0495, 0.25, 0.4878], ["Zr", "4a", 0, 0, 0], ["O", "4c", 0.4599, 0.25, 0.6044], ["O", "8d", 0.2, 0.5554, 0.6976]]}}, "values": {"volume_Å3_per_atom": 13.27, "density_g_per_cm3": 4.49, "formation_energy_eV_per_atom": -3.35, "band_gap_eV": 4.05, "least_direct_gap_eV": 4.05, "magnetic_order": "none"}, "measured": ["Measured at an unlisted temperature: a = 5.759 Å, b = 8.007 Å and c = 5.583 Å (Levin et al., Journal of Solid State Chemistry 175, 170, 2003; COD 1532747). The relaxed volume is 3.1% larger. In the measured cell, the relaxed fractional coordinates put every atom within 0.01 Å of its measured place."], "notes_on_the_results": {"notes": ["Relaxed CaZrO₃: space group Pnma, 20 atoms in the primitive cell, 13.27 Å³ per atom, 4.49 g/cm³", "Neighbours: Ca has 8 O at 2.35 to 2.88 Å [2 more O at 3.39 to 3.49 Å]. Zr has 6 O (2 at 2.11 and 4 at 2.12 Å) [ZrO₆ octahedron]. O1 has 2 Zr at 2.12 Å (145° apart) and 2 Ca at 2.35 and 2.48 Å. O2 has 2 Zr at 2.11 and 2.12 Å (146° apart) and 3 Ca (1 at 2.38, 1 at 2.70 and 1 at 2.88 Å). The shortest Ca–Zr distance is 3.32 Å and Ca–Ca 3.96 Å.", "Formation energy: −3.350 eV per atom, from fcc Ca (space group Fm-3m), hcp Zr (space group P6_3/mmc) and O₂ molecules.", "Magnetism: no moments survive from a start with parallel spins.", "Band gap (BEEF-vdW): 4.05 eV, direct, at Γ."]}, "run_times": {"this_calculation": ["VASP, BEEF-vdW single point, 2 runs (20 atoms): 58 s (24 k-points, spin-polarised, light settings) and 1.7 min (90 k-points) on 32 vCPUs (AMD EPYC).", "The learned potential PET-OMat, finite-difference Hessian to precondition DFT's relaxation (20 atoms): 9 s on 4 vCPUs (Intel Xeon).", "VASP, BEEF-vdW relaxation (20 atoms, 24 k-points, 3 steps): 2.4 min on 32 vCPUs (AMD EPYC).", "VASP, BEEF-vdW single point with band energies (20 atoms, 36 k-points, bands at 97 k-points): 3.6 min on 32 vCPUs (AMD EPYC).", "Together these used 4.7 vCPU-hours."]}}